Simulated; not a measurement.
{"formula": "CaHfIrO6", "space_group": "P-31c", "property": "Mössbauer parameters", "of": {"nucleus": "193Ir"}, "method": {"name": "r²SCAN", "program": "dft", "known_error": "These runs use the DFT code's usual PAW data, as the ground state did."}, "notes": ["The hyperfine field rests on the calculated magnetic order, leaves out its orbital and dipolar parts, which can be as large, and isn't given as a value. It has hardly been tested at this nucleus, and may be several times off.", "Spin–orbit coupling is left out, which can move the gradients at and beside Hf and Ir. In our tests it moved some heavy elements' by next to nothing, and Bi's in Bi₂Se₃ by over half.", "The gradients are those of the magnetic state, whose order, uneven filling of the orbitals or slight distortion can give a site a gradient or an asymmetry that the structure's symmetry forbids.", "The gradient at Ir depends on how its open d shell is filled, which spin–orbit coupling, left out here, can change. In our tests on four salts of Fe with nearly degenerate d orbitals, the splittings were mostly 1.6 to 3 times too large.", "The remaining notes are on the crystal's structure and ground state.", "With spin–orbit coupling a gap in r²SCAN is usually too narrow, so it needn't be nearer the real one than the gap without.", "The magnetic orders were compared without spin–orbit coupling, which is strong on Ir, and can change which is lowest.", "r²SCAN can choose the wrong magnetic order, or give one to a crystal that really has none."], "caution": "The crystal's structure or ground state is in some doubt; see the notes after the results.", "structure": {"cell": {"a": 5.295, "c": 9.89}, "sites": [["Ca", "2b", 0, 0, 0], ["Hf", "2c", "1/3", "2/3", 0.25], ["Ir", "2d", "2/3", "1/3", 0.25], ["O", "12i", 0.0209, 0.3739, 0.6412]], "relaxed_in": "r²SCAN", "starting_structure": "a calculated one from the Alexandria database"}, "values": {"sites": {"Ir": {"isomer_shift_mm_per_s": 0.77, "quadrupole_splitting_mm_per_s": 0.1, "Vzz_1e21_V_per_m2": 0.61, "asymmetry": 0.31, "Vzz_axis": "at 52° to its shortest bond (to O)", "contact_hyperfine_field_T": null}}}, "ground_state": {"method": "r²SCAN", "program": "dft", "energy_above_hull_meV_per_atom": 69, "magnetic_order": "antiferromagnetic", "kind_of_order_is_decided_in_this_method": null}, "notes_on_the_results": {"notes": ["The parameters are for atoms at rest. Velocities are for the γ ray of 73 keV. The splitting has the sign of eQVzz, for the ground level's tabulated quadrupole moment Q of +751 mb (Stone, IAEA, INDC(NDS)-0833, 2021).", "At Ir the calculation gives a contact hyperfine field of size 89.1 T.", "By Löwdin's projections in the DFT code, Ir's d orbitals hold 6.53 electrons, and dxy + dx²−y² − (dxz + dyz)/2 − dz² is −0.03, with z along the axis of Vzz. These counts move charge from anions to cations, so they compare only between sites with like neighbours, and to about 0.03 electron. A positive imbalance makes Vzz more positive, but uneven p orbitals, which aren't counted, often outweigh it.", "The isomer shift is against Ir metal, from the density at the nucleus by a straight line that is fitted to the measured shifts of 7 sites. So few sites make the known error itself unsure, and five of them are complex ions, which we calculated in salts of our own choice.", "The remaining notes are on the crystal's structure and ground state.", "The magnetic order is undecided, since the states that were compared may fill their orbitals differently.", "The ground state's band edges weren't searched for again with spin–orbit coupling, so its gap with that may be too wide.", "Without a U, the gap in r²SCAN of a compound with moments on an open d shell can be several times too narrow.", "We don't give a verdict on whether the magnetic order is decided, which is in doubt."]}, "run_times": {"this_property": ["r²SCAN single point with electric field gradients (36 atoms, 90 k-points, spin-polarised): 2.2 min on 16 vCPUs (Intel Xeon).", "r²SCAN single point (36 atoms, 90 k-points, spin-polarised): 61 s on 16 vCPUs (AMD EPYC).", "Together these used 51 vCPU-minutes."]}}